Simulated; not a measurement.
{"formula": "SnSbSe4", "space_group": "C2/m", "property": "Bader charges", "method": {"name": "r²SCAN+rVV10, with Bader's analysis of the density", "program": "our DFT code", "known_error": "In our tests on over 100 crystals, our DFT code's and VASP's mean charges of an element differed by 0.01 e in the median, and by about 0.3 e at most, in perchlorates, where our DFT code's match a calculation with all the electrons."}, "notes": ["A Bader charge is not an oxidation state: in a salt it's usually smaller, and in an alloy it also counts how the atoms share the space.", "Our own script averages the atoms' charges, and gives any maximum of the density on a bond between two like atoms of a non-metal or metalloid to those atoms.", "Electrons between the atoms, as in an electride, count as an atom's unless the density has a maximum there.", "The values leave out spin–orbit coupling."], "structure": {"cell": {"a": 12.561, "b": 3.839, "c": 6.667, "beta": 100.13}, "sites": [["Sn", "2a", 0, 0, 0], ["Sb", "2d", 0, 0.5, 0.5], ["Se", "4i", 0.1317, 0, 0.3703], ["Se", "4i", 0.3706, 0, 0.1173]], "relaxed_in": "r²SCAN+rVV10", "starting_structure": "a calculated one from the Alexandria database"}, "values": {"mean_charges_e": {"Sn": 1.34, "Sb": 1.11, "Se": -0.61}, "mean_basin_volumes_Å3": {"Sn": 16.8, "Sb": 19.6, "Se": 30.5}}, "ground_state": {"method": "r²SCAN+rVV10", "program": "our DFT code", "energy_above_hull_meV_per_atom": 31, "magnetic_order": "none"}, "run_times": {"this_property": ["Our DFT code, r²SCAN+rVV10 single point with Bader charges (6 atoms, 640 k-points): 13 s on 16 vCPUs (AMD EPYC)."]}}